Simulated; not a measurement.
{"formula": "Rb3Bi3SnS8", "space_group": "R-3m", "property": "spin–orbit splittings at the band edges", "method": {"name": "r²SCAN with spin–orbit coupling", "program": "dft", "known_error": "In our tests on 11 semiconductors with no atom heavier than tellurium, r²SCAN's split-off energies were typically 5% under the measured ones (in Carrier and Wei, arXiv:cond-mat/0403409), while its gaps are usually too narrow, and its spin splittings have had only one test against measurement (Sakano et al., arXiv:1205.3005)."}, "notes": ["The bands, and so the gap, were made self-consistent with spin–orbit coupling, with no atom moved.", "The crystal has an inversion, which with time reversal keeps every level twofold, so no band's spins are split.", "Coordinates of k are in the reciprocal axes of the conventional cell."], "caution": "The crystal's structure or ground state is in some doubt; see the notes after the results.", "structure": {"cell": {"a": 8.053, "c": 23.528}, "sites": [["Rb", "9d", 0.5, 0, 0.5], ["Bi", "9e", 0.5, 0, 0], ["Sn", "3a", 0, 0, 0], ["S", "6c", 0, 0, 0.2656], ["S", "18h", 0.1533, 0.8467, 0.063]], "relaxed_in": "r²SCAN+rVV10", "starting_structure": "a calculated one from the Alexandria database"}, "values": {"r²SCAN_gap_without_the_coupling_eV": 1.38, "r²SCAN_gap_with_the_coupling_eV": 1.37, "valence_top_at": "zone-boundary point k = (0.5, 0, 0.5)", "conduction_bottom_at": "Γ", "valence_spin_splitting_meV": 0, "valence_spin_splitting_coefficient_α_eV_Å": 0, "conduction_spin_splitting_meV": 0, "conduction_spin_splitting_coefficient_α_eV_Å": 0}, "ground_state": {"method": "r²SCAN+rVV10", "program": "dft", "energy_above_hull_meV_per_atom": 16, "magnetic_order": "none"}, "notes_on_the_results": {"notes": ["Without the coupling, the valence edge at the zone-boundary point k = (0.5, 0, 0.5) has three levels within 283 meV. With it, the second pair of levels there lies 50 meV lower than the first, and the third 286 meV lower. The closest fit to one threefold level has a split-off energy of 21 meV. That doesn't count as a value, since unrelated levels can fit so small an energy by chance.", "Without the coupling, the conduction edge isn't a threefold level that lies clear of the other bands, so it gets no split-off energy.", "The remaining notes are on the crystal's structure and ground state.", "Spin–orbit coupling narrows the gap in r²SCAN+rVV10 little, if at all. In our tests on such compounds of Pb, Bi or Po, that gap was typically 20 to 30% narrower than HSE06's, which may itself be too wide."]}, "run_times": {"this_property": ["r²SCAN single point, 2 runs (15 atoms): 5 s (25 k-points) and 11 s (108 k-points) on 4 vCPUs (AMD EPYC).", "r²SCAN single point with band energies, 2 runs (15 atoms, 25 k-points): 4 s (bands at 36 k-points) and 4 s (bands at 32 k-points) on 16 vCPUs (AMD EPYC).", "r²SCAN single point with band energies (15 atoms, 25 k-points, bands at 23 k-points): 9 s on 4 vCPUs (AMD EPYC).", "r²SCAN+SOC single point with band energies (15 atoms, 25 k-points, with a search for the band edges over many further k-points): 10 s on 16 vCPUs (AMD EPYC).", "Together these used 6.5 vCPU-minutes."]}}